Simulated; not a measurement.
{"title": "H* + Br* → HBr(g), at neighbouring atoms of two dimers in one row (Ge–H and Sn–Br) on Ge(001)-2×1", "sort": "recombinative desorption", "process": "epitaxy on Ge from the vapour, or its doping, pretreatment or contamination", "equation": "H* + Br* → HBr(g)", "surface": "Ge(001)-2×1: rows of dimers, eight to a cell. It is clean but for the reacting site. The site is neighbouring atoms of two dimers in one row (Ge and Sn), of which the first bears H and the second Br. In the equation, * marks a group on the surface.", "series": [{"series": "recombinative desorption, as the reaction changes (crystal: Ge; face: (001)-2×1; cover of the other sites: none; site: neighbouring atoms of two dimers in one row; site's atoms: Ge and Sn)", "what_changes": "the reaction", "here": "H* + Br* → HBr(g), at neighbouring atoms of two dimers in one row (Ge–H and Sn–Br)"}, {"series": "recombinative desorption, as the site changes (reaction: H* + Br* → HBr(g); crystal: Ge; face: (001)-2×1; cover of the other sites: none; site's atoms: Ge and Sn)", "what_changes": "the site", "here": "at neighbouring atoms of two dimers in one row (Ge–H and Sn–Br)"}, {"series": "recombinative desorption, as the cover of the other sites changes (reaction: H* + Br* → HBr(g); crystal: Ge; face: (001)-2×1; at neighbouring atoms of two dimers in one row (Ge–H and Sn–Br))", "what_changes": "the cover of the other sites", "here": "none"}], "method": {"slab": "The slab has 7 atomic layers, and was built at the bulk's r²SCAN+rVV10 lattice constants. Its lowest two layers are held, as is the underside's ending of H. The top's reconstruction and cover were chosen, and weren't tested against others. For this record DFT relaxed all but the 64 held atoms of the slab's 146 (SnGe₁₁₁H₃₃Br), in a periodic cell of 16.00 by 16.00 Å at 90° (2.56 nm²) that is 25 Å high.", "dft": "Plane-wave PAW DFT in our DFT code, with a cutoff of 510 eV (around which the plane waves fade out), the single k-point (0.25, 0.25), Gaussian smearing of 0.02 eV and a dipole correction. Each gas is one molecule in a box, at the same cutoff. Structures were converged on r²SCAN+rVV10's own forces, to 0.03 eV/Å unless a doubt says otherwise, by our optimiser, in which a learned potential only chooses the next point. Each energy is then a single point with a search for lower electronic states, magnetic ones included. The values in HSE06-D3(BJ), rev-vdW-DF2 and RPBE are such single points on r²SCAN+rVV10's structures, and not those methods' own minima or saddles. RPBE has no dispersion term, so can put a state that dispersion binds, as it does a large adsorbed molecule, far too high.", "search": "Paths were searched with the potential PET-MAD (PET-MAD-S 1.6, learned from r²SCAN without spin), with D3(BJ) added. From 1 choice of reacting atoms it relaxed 80 poses with the bonds half made, tried to climb from 1 of them to saddles, and drove the bonds from 10 other starts, and found 10 paths, repeats included. One of the lowest paths was then tried in DFT. A lower path, or another reaction altogether, may exist.", "zero_point_terms": "They are harmonic, from the vibrations of 9 atoms at and around the reacting bonds, with all the others held. Each is for r²SCAN+rVV10's own states, and needn't suit a method whose value is between others."}, "known_errors": ["This sort of step missed our check against measurements. Against 6 measured barriers to the desorption of H₂ from Si, Ge and diamond, and of HCl and HBr from Ge, with zero-point terms added and the lowest of our mechanisms for each, r²SCAN+rVV10 was off by 0.33 eV on average (15% of their mean size), and too high in 4. On the same structures the error was 0.34 eV (15%) in HSE06-D3(BJ), 0.43 eV (19%) in rev-vdW-DF2, 0.49 eV (21%) in RPBE. Of 8 differences over 0.3 eV between those cases, r²SCAN+rVV10 had the right sign in 8, and was off by 0.63 eV (39%) on average. Most of the references rest on desorption peaks with an assumed prefactor, and are uncertain by about 15%. The largest misses, on diamond, are each for one mechanism. ", "In 94 random steps of this kind, a second search with two to four times the tries found a path more than 0.1 eV lower, or one with no barrier, in 6, where barriers averaged 1.0 eV. Six slower ones hadn't ended, and neither search can find a mechanism that wasn't among its routes.", "On our structures, mostly of non-metals, VASP's single points repeated 133 of r²SCAN+rVV10's barriers to 0.008 eV on average (1% of their mean size), and 159 reaction energies to 0.012 eV (1%). A finer k-mesh moved such values by under 0.01 eV on average (under 1%), and by 0.17 eV at most.", "Energies are electronic ones, extrapolated to no smearing, with no zero-point, thermal or entropy terms and no spin–orbit coupling. They hold for this slab and coverage, and the slab's size wasn't varied for this case."], "reacting_bonds": {"site_and_mechanism": "the two groups join and leave", "bonds_to_form": ["H145–Br146"], "bonds_to_break": ["Ge11–H145"], "bonds_free_to_break_or_stay": ["Sn15–Br146"]}, "outcome": "No saddle was found. The atoms were dragged into the product's bonding, and fell out of it when they were let go. So as far as it was followed, the step needs only the rise to the products apart. The rest of the way to the gas wasn't calculated.", "values": [{"quantity": "rise with no saddle", "definition": "The energy of the products apart less that of the surface before the step. r²SCAN+rVV10 found no saddle on the way. The other methods didn't test for one.", "eV": {"r²SCAN+rVV10": 1.87, "HSE06-D3(BJ)": 1.84, "rev-vdW-DF2": 1.51, "RPBE": 1.2}, "agreement": "The slab's 3 methods with dispersion span 0.36 eV, or 19% of r²SCAN+rVV10's value.", "zero_point_term_to_add_eV": {"r²SCAN+rVV10": -0.06}}, {"quantity": "reaction energy", "definition": "The energy of the products apart less that of the surface before the step. It's negative where the step releases energy. The surface after is the lowest of 3 relaxed forms.", "eV": {"r²SCAN+rVV10": 1.87, "HSE06-D3(BJ)": 1.84, "rev-vdW-DF2": 1.51, "RPBE": 1.2}, "agreement": "The slab's 3 methods with dispersion agree on the sign, and span 0.36 eV, or 19% of r²SCAN+rVV10's value. RPBE, without dispersion, has the same sign as r²SCAN+rVV10.", "zero_point_term_to_add_eV": {"r²SCAN+rVV10": -0.06}}], "states": {"about": "All of these are r²SCAN+rVV10's, unless a key names another method. An atom's number is its place in the cell, and a bonded neighbour is any atom within about 1.3 times the sum of the covalent radii, which at a saddle can be a mere contact. Energies count from the surface before the step, with any arriving gas far away. Stiff vibrations are the harmonic ones above 1300 cm⁻¹, of the atoms around the reacting bonds alone. Bader's charges are left out where their basins were doubtful, and on a slab with covalent bonds between like atoms, where their signs can mislead. Löwdin's are on another scale, and are too positive by the electrons that their orbitals miss, as their mean shows. A slab's gap and edges are those of the whole thin slab at its k-points, surface states and underside included, so they aren't the material's own. Those points omit Γ, so they can overstate even the slab's gap, and serve only to compare states. Where a molecule has no bound empty level, its LUMO is a state of its box. The dipole is the whole cell's, and is positive where its positive end is on top.", "in_order": [{"state": "the surface before the step", "is": "a minimum", "energy_eV": 0.0, "lengths_Å": {"H145–Br146": 4.17, "Ge11–H145": 1.53, "Sn15–Br146": 2.53}, "stiff_vibrations_per_cm": [2069], "bonded_neighbours_Å": {"Ge11": "H145 1.53, Ge23 2.43, Ge27 2.43, Ge12 2.50", "Sn15": "Br146 2.53, Ge27 2.63, Ge31 2.64, Ge16 2.76", "H145": "Ge11 1.53", "Br146": "Sn15 2.53"}, "loewdin_charges_e": {"Ge11": 0.11, "Sn15": 0.46, "H145": 0.0, "Br146": -0.31, "mean of all atoms": 0.03}, "gap_eV": {"r²SCAN+rVV10": 0.74, "HSE06-D3(BJ)": 1.08}, "band_edges_from_the_vacuum_eV": {"r²SCAN+rVV10": {"highest_filled": -5.32, "lowest_empty": -4.58}, "HSE06-D3(BJ)": {"highest_filled": -5.43, "lowest_empty": -4.34}}, "dipole_e_Å": -0.36}, {"state": "the path's start", "is": "a minimum", "energy_eV": 0.0, "lengths_Å": {"H145–Br146": 4.18, "Ge11–H145": 1.53, "Sn15–Br146": 2.53}}, {"state": "the path's end", "is": "no minimum, but the point to which the atoms were dragged", "energy_eV": 1.74, "lengths_Å": {"H145–Br146": 1.42, "Ge11–H145": 3.38, "Sn15–Br146": 4.26}}, {"state": "the surface after the step", "is": "a minimum", "bonded_neighbours_Å": {"Ge11": "Ge23 2.43, Ge27 2.43, Ge12 2.53", "Sn15": "Ge31 2.72, Ge27 2.72, Ge16 2.75"}, "loewdin_charges_e": {"Ge11": 0.2, "Sn15": 0.09, "mean of all atoms": 0.03}, "gap_eV": {"r²SCAN+rVV10": 0.74, "HSE06-D3(BJ)": 1.08}, "band_edges_from_the_vacuum_eV": {"r²SCAN+rVV10": {"highest_filled": -5.12, "lowest_empty": -4.38}, "HSE06-D3(BJ)": {"highest_filled": -5.21, "lowest_empty": -4.13}}, "dipole_e_Å": -0.07}, {"state": "the leaving gas", "is": "a molecule of HBr", "lengths_Å": {"H145–Br146": 1.42}, "stiff_vibrations_per_cm": [2637], "bonded_neighbours_Å": {"H145": "Br146 1.42", "Br146": "H145 1.42"}, "loewdin_charges_e": {"H145": 0.22, "Br146": -0.14, "mean of all atoms": 0.04}, "homo_lumo_gap_eV": {"r²SCAN+rVV10": 6.8, "HSE06-D3(BJ)": 7.32}}]}, "structures": {"about": "Positions in Å of the reacting groups and the atoms that hold them, with the vacuum along +z. The slab is periodic in its plane, so two bonded atoms may be printed a cell apart. The minima and saddles are r²SCAN+rVV10's.", "the path's start": "Ge11 8.73 7.97 15.27; Ge12 11.20 8.02 14.90; Sn15 8.89 12.04 15.50; Ge16 11.62 12.02 15.85; Ge23 8.05 5.97 14.05; Ge27 8.05 9.98 14.08; Ge31 8.09 14.15 14.14; H145 8.39 7.94 16.77; Br146 7.63 11.94 17.69", "the surface after the step": "Ge11 8.99 7.96 14.89; Ge12 11.37 8.00 15.73; Sn15 8.56 12.00 16.00; Ge16 11.11 12.00 14.98; Ge23 8.08 5.84 14.13; Ge27 8.06 10.08 14.13; Ge31 8.07 13.92 14.13"}, "run_times": ["relaxations with the learned potential PET-MAD and D3(BJ) (146 atoms): 45 s on 8 vCPUs (AMD EPYC).", "r²SCAN+rVV10 relaxation in our DFT code, with the learned potential PET-MAD choosing the steps, 9 runs (144 to 148 atoms): 110 to 1,061 s each on 16 vCPUs (AMD EPYC, Intel Xeon).", "r²SCAN+rVV10 single point in our DFT code, with a search for lower electronic states, 10 runs (144 to 146 atoms): 250 to 2,361 s each on 16 vCPUs (AMD EPYC, AMD EPYC 9755, Intel Xeon, Intel Xeon 6975P-C, Intel Xeon Platinum 8488C).", "search for the step's paths with the learned potential PET-MAD and D3(BJ) (146 atoms): 926 s on 16 vCPUs (AMD EPYC).", "r²SCAN+rVV10 search for saddles and their ends in our DFT code, with the learned potential PET-MAD choosing the steps (146 atoms): 8,052 s on 16 vCPUs (Intel Xeon).", "r²SCAN+rVV10 relaxation of a molecule in our DFT code, with the learned potential PET-MAD choosing the steps (2 atoms): 14 s on 8 vCPUs (AMD EPYC).", "r²SCAN+rVV10 single point of a molecule in our DFT code, with a search for lower electronic states (2 atoms): 12 s on 8 vCPUs (AMD EPYC).", "rev-vdW-DF2 single point of a molecule in our DFT code, with a search for lower electronic states (2 atoms): 17 s on 8 vCPUs (Intel Xeon).", "RPBE single point of a molecule in our DFT code, with a search for lower electronic states (2 atoms): 8 s on 8 vCPUs (AMD EPYC).", "HSE06-D3(BJ) single point of a molecule in our DFT code, with a search for lower electronic states (2 atoms): 10 s on 8 vCPUs (AMD EPYC).", "rev-vdW-DF2 single point in our DFT code, with a search for lower electronic states, 2 runs (144 to 146 atoms): 147 to 198 s each on 16 vCPUs (AMD EPYC, Intel Xeon).", "RPBE single point in our DFT code, with a search for lower electronic states, 2 runs (144 to 146 atoms): 138 to 193 s each on 16 vCPUs (AMD EPYC).", "HSE06-D3(BJ) single point in our DFT code, with a search for lower electronic states, 2 runs (144 to 146 atoms): 40 s each on one H100.", "r²SCAN+rVV10 force constants by finite differences in our DFT code, 2 runs (144 to 146 atoms): 1,891 to 2,052 s each on 16 vCPUs (AMD EPYC, Intel Xeon).", "r²SCAN+rVV10 force constants by finite differences in our DFT code (2 atoms): 19 s on 8 vCPUs (AMD EPYC)."]}